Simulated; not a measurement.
{"formula": "La3BeAlS7", "space_group": "P6_3", "property": "point defect", "of": {"defect": "Ga on Be's site"}, "method": {"name": "HSE06 supercell at one k-point, with the atoms held where r²SCAN left them after a search in PBEsol, and corrected for its size", "program": "VASP 6.6.1, with our DFT code for the band gap and the permittivities, and pydefect 0.10.1 for the correction"}, "notes": ["Charges from +1 to −1 were calculated, in a supercell of 48 atoms whose images lie 10.2 Å apart. There, at one mean-value k-point, away from Γ, VASP relaxed ten defect structures with PBEsol, and then, with r²SCAN, the best at each charge that the defect held. A relaxation stops, often at its first step in the second functional, once it is predicted to gain under 4 meV more in the first or 8 meV in the second, and that gain is counted. One that runs out of steps may have up to 50 meV left. The size correction (after Kumagai and Oba) uses a static permittivity of 16.6 to 19.7 by axis.", "Only the nearest neighbours are listed, so longer bonds may be left out.", "The remaining notes are on the crystal's structure and ground state.", "The gap in r²SCAN is typically 20 to 30% too narrow, by our tests."], "caution": "Some of these results are doubtful; see the notes after them.", "structure": {"cell": {"a": 10.198, "c": 5.989}, "sites": [["La", "6c", 0.1411, 0.3916, 0], ["Be", "2b", "1/3", "2/3", 0.4126], ["Al", "2a", 0, 0, 0.2956], ["S", "2b", "1/3", "2/3", 0.7633], ["S", "6c", 0.0785, 0.2153, 0.5527], ["S", "6c", 0.1125, 0.5925, 0.2845]], "relaxed_in": "r²SCAN", "starting_structure": "a calculated one from the Materials Project"}, "values": {"host_band_gap_eV": 3.01, "stable_charges": [1, 0], "transition_levels": [{"charges": "+1/0", "above_valence_band_eV": 2.96, "below_conduction_band_eV": 0.05, "kind": "shallow donor"}]}, "ground_state": {"method": "r²SCAN", "program": "our DFT code", "energy_above_hull_meV_per_atom": 66, "magnetic_order": "none"}, "notes_on_the_results": {"notes": ["VASP then ran HSE06 on two of the defect's structures and on the perfect cell, with the atoms held. Those are the states that were stable in r²SCAN or might become so, and the hybrid hasn't tested any other charge. The valence-band top is the perfect cell's highest level, moved by r²SCAN's step from its k-point to the true top, and the gap of 3.0 eV is HSE06's by our DFT code.", "As the Fermi level rises through the gap, the defect's charge goes from +1 to 0. (+1/0) is shallow: no deeper state of its electron was found, and a hydrogen-like model with a calculated band mass of 1.1 free-electron masses binds it by roughly 0.047 eV. No negative state was found to be stable in the gap.", "Counting from the valence-band top, the study from r²SCAN's energies, in the same gap, has (+1/0) shallow, about 0.047 eV from the conduction-band bottom by a hydrogen-like model.", "At a charge of +1, it has 4 S at 2.22 to 2.26 Å, where Be had 4 S at 2.10 to 2.13 Å.", "In HSE06 some of the charge is in a band at a charge of 0, so that state is left out.", "Much of the conduction-band bottom lies on La, whose 4f levels r²SCAN misplaces, so the defect's levels are less sure than usual. At a charge of −1 the extra electrons spread widely from each of the search's usual starting structures that settled in PBEsol, whose conduction band lies too low. So four distorted starting structures were relaxed again at a k-point where that band lies 0.11 eV higher. None gave a settled structure with those electrons localised in the gap. A DX centre isn't ruled out.", "These further numbers aren't settled. A state at a charge of 0 isn't counted, since some of the charge is in a band. If it is counted, then by HSE06's own states, at +1 and 0, (+1/0) lies 0.09 eV below the conduction-band bottom. The energy of so spread an electron depends on the cell. At its one k-point, the perfect crystal's lowest empty level lies 0.16 eV above the conduction-band bottom, and the electron gains up to 0.12 eV by exchange with itself.", "A shallow level's depth isn't the hybrid's own, since the model takes its mass and permittivity from the study in r²SCAN. HSE06 often makes so wide a gap too narrow, by a few tenths of an eV or, in the widest, by over 2 eV, so levels may lie further from one edge or both than is given, and one just inside the true gap may be missed.", "The remaining notes are on the crystal's structure and ground state.", "The crystal lies 66 meV per atom above another structure of this formula, one from the Materials Project in space group P6_3 too but with its atoms arranged differently."], "on_the_method": {"known_error": "Twenty donors' levels were 0.13 eV from measured ones on average, but the eight deeper than 0.1 eV were 0.3 off and the worst 1.2."}}, "run_times": {"this_property": ["Our DFT code, r²SCAN single point (24 atoms, 36 k-points): 31 s on 4 vCPUs (Intel Xeon).", "Our DFT code, HSE06 single point with band energies (24 atoms, 36 k-points, bands at 2 k-points): 1.7 min on 32 vCPUs (AMD EPYC).", "Our DFT code, r²SCAN single point with band energies (24 atoms, 45 k-points, bands at 4 k-points): 39 s on 4 vCPUs (Intel Xeon).", "Our DFT code, r²SCAN DFPT Γ-point phonons, permittivity and Born charges with their ground state (24 atoms, 45 k-points, further k-points of its own for the field's response): 2.8 min on 16 vCPUs (Intel Xeon).", "pydefect, finite-size charge corrections, 11 runs: 2 s each on 4 vCPUs, summing to 22 s.", "Its runs, timed or not, include those on the perfect crystal, and the semilocal search for the defect's structures."]}}